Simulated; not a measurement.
{"formula": "BN", "space_group": "P6_3/mmc", "property": "a dopant's or impurity's charge states, levels and formation energy", "of": {"defect": "interstitial W"}, "series": ["Guests between the atoms in BN (P6_3/mmc)", "W between the atoms in different crystals"], "results": {"r²SCAN+rVV10": {"method": {"name": "r²SCAN+rVV10 supercell at one k-point, searched from several starting structures in PBEsol, corrected for its size, and set against HSE06's band edges, with the energies of the states that are stable or nearly so from a larger supercell of 200 atoms", "program": "VASP 6.6.1 for the supercells and the alignment of the band edges, and our DFT code for the host's permittivities, gap in HSE06 and competing phases, with our own scripts for the search, the relaxations and the size correction", "known_error": "As it's run here, against 10 measured levels of interstitials (all in Si or Ge), this method was 0.08 eV off on average, or 7% of the gap (18% at worst), where guessing mid-gap is 27% off. Any that it didn't find in the gap (2) count as at its edge. That passed our mark. As it's run here, against 33 measured levels of 4d and 5d metals on a site (21 in Si or Ge), this method was 0.18 eV off on average, or 14% of the gap (35% at worst), and mostly too high, where guessing mid-gap is 26% off. Any that it didn't find in the gap (5) count as at its edge. That passed our mark. The tests of the method as it's run here weren't blind: the calculation, and our rules for which values count, were refined after results on those cases had been seen, though nothing was fitted to them. Formation energies were checked only for 8 interstitial 3d metals in Si, and were 0.43 eV (16%) from measured ones on average, and mostly too low.", "formation_energies": "They are VASP's, all lowered by 0.03 eV, which is our DFT code's difference from it on single points at a charge of 0, each with its own elements. That is because VASP's PAW files here are lighter. At a charge of +3 the shifted energy still lies about 0.11 eV above our DFT code's."}, "values": {"host_band_gap_in_HSE06_eV": 5.51, "stable_charges": [3, 2, 1, 0], "transition_levels": [{"charges": "+3/+2", "above_valence_band_eV": 0.06, "below_conduction_band_eV": 5.45}, {"charges": "+2/+1", "above_valence_band_eV": 1.22, "below_conduction_band_eV": 4.3}, {"charges": "+1/0", "above_valence_band_eV": 2.72, "below_conduction_band_eV": 2.8}], "formation_energy_with_fermi_level_at_valence_band_top_eV": {"+3": 2.51, "+2": 2.57, "+1": 3.79, "0": 6.5, "-1": 12.04, "-2": 18.4}, "formation_energy_with_fermi_level_in_mid_gap_eV": 6.5, "growth_for_these_energies": {"favours_the_defect": "most", "chemical_potentials_from_elements_at_0_K_eV": {"W": 0.0}, "in_equilibrium_with": ["elemental W"]}, "unpaired_electrons": {"+3": 3, "+2": 2, "+1": 1, "0": 0}}, "bader_charges": {"method": "Bader's partition of r²SCAN+rVV10's density in our DFT code, on VASP's structures and spins, in units of e. They are usually much smaller than formal charges.", "by_the_cell's_charge": {"+3": {"guest": 1.76, "nearest_neighbours": [{"element": "B", "count": 6, "mean_charge": 2.28, "in_the_perfect_crystal": 2.31}, {"element": "N", "count": 6, "mean_charge": -2.23, "in_the_perfect_crystal": -2.31}]}, "+2": {"guest": 1.43, "nearest_neighbours": [{"element": "B", "count": 6, "mean_charge": 2.25, "in_the_perfect_crystal": 2.31}, {"element": "N", "count": 6, "mean_charge": -2.26, "in_the_perfect_crystal": -2.31}]}, "+1": {"guest": 1.13, "nearest_neighbours": [{"element": "B", "count": 6, "mean_charge": 2.21, "in_the_perfect_crystal": 2.31}, {"element": "N", "count": 6, "mean_charge": -2.28, "in_the_perfect_crystal": -2.31}]}, "0": {"guest": 0.74, "nearest_neighbours": [{"element": "B", "count": 6, "mean_charge": 2.19, "in_the_perfect_crystal": 2.31}, {"element": "N", "count": 6, "mean_charge": -2.3, "in_the_perfect_crystal": -2.31}]}}}, "second_code": {"method": "Our DFT code repeated the stable states in r²SCAN+rVV10 as single points on VASP's structures and spins, with its own PAW files and its own energies of the elements. It then searched each for a lower electronic state, with the spin free and the atoms held. The structures, the band edges, any change in a larger supercell and any hydrogen-like estimate are taken from the first calculation, so those aren't checked.", "levels_above_valence_band": {"(+3/+2)": {"VASP_eV": 0.06, "dft_eV": 0.11, "difference_as_percent_of_the_gap": 0.9}, "(+2/+1)": {"VASP_eV": 1.22, "dft_eV": 1.24, "difference_as_percent_of_the_gap": 0.5}, "(+1/0)": {"VASP_eV": 2.72, "dft_eV": 2.75, "difference_as_percent_of_the_gap": 0.6}}, "formation_energy_from_the_elements_in_mid_gap": {"VASP_eV": 6.53, "dft_eV": 6.5, "difference_as_percent": -0.4}, "search_by_charge": {"+3": "It found no state more than 0.05 eV lower.", "+2": "It found no state more than 0.05 eV lower.", "+1": "It found no state more than 0.05 eV lower.", "0": "It found no state more than 0.05 eV lower."}}, "g0w0": {"method": "Our DFT code ran G₀W₀ from r²SCAN, without spin–orbit coupling, on the host's own cell, with a k-mesh of 6×6×2, and on the defect's closed shells, with the supercell's 96 sites and one k-point. A closed shell's quasiparticle gives the level with the atoms held, and our own code corrects that for the cell's size, taking its charge as a point. VASP's energy of the relaxation that follows is added where an electron leaves, and subtracted where one arrives. A level that takes several electrons at once is the mean of its steps. These levels weren't converged in the cell's size or checked against measurements, and a d or f level can depend strongly on the functional from which G₀W₀ starts.", "host's_gap_eV": 6.34, "levels": {"(+1/0)": {"r²SCAN+rVV10's_level_as_percent_of_HSE06's_gap": 49, "G₀W₀'s_level_above_its_valence_band_eV": 3.13, "as_percent_of_its_gap": 49, "steps": [{"from_charge": 0, "to_charge": 1, "G₀W₀'s_level_with_the_atoms_held_eV": 2.81, "r²SCAN+rVV10's_relaxation_energy_eV": 0.33, "change_in_a_larger_supercell_eV": -0.02}]}}}}, "HSE06": {"method": {"name": "HSE06 supercell at one k-point, with the atoms relaxed from where r²SCAN+rVV10 left them after a search in PBEsol, and corrected for its size, with r²SCAN+rVV10's changes of energy in a larger supercell of 200 atoms", "program": "Our DFT code, after the semilocal runs in VASP 6.6.1, with our own scripts for the search, the relaxations and the size correction", "known_error": "As it's run here, against 9 measured levels of interstitials (all in Si or Ge), this method was 0.13 eV off on average, or 12% of the gap (28% at worst), where guessing mid-gap is 26% off. Any that it didn't find in the gap (2) count as at its edge. That missed our pass mark, since it lacked over a fifth of the levels. It gave no value for 1 more. As it's run here, against 33 measured levels of 4d and 5d metals on a site (21 in Si or Ge), this method was 0.12 eV off on average, or 10% of the gap (32% at worst), and mostly too high, where guessing mid-gap is 26% off. Any that it didn't find in the gap (6) count as at its edge. That passed our mark. The tests of the method as it's run here weren't blind: the calculation, and our rules for which values count, were refined after results on those cases had been seen, though nothing was fitted to them."}, "values": {"host_band_gap_eV": 5.51, "stable_charges": [3, 2, 1, 0], "transition_levels": [{"charges": "+3/+2", "above_valence_band_eV": 0.01, "below_conduction_band_eV": 5.5}, {"charges": "+2/+1", "above_valence_band_eV": 1.19, "below_conduction_band_eV": 4.33}, {"charges": "+1/0", "above_valence_band_eV": 2.79, "below_conduction_band_eV": 2.73}], "capture_of_a_carrier": {"charge_before": 0, "captures": "hole", "zero_phonon_line_eV": 2.79, "relaxation_energy_eV": 0.3, "mean_phonon_energy_meV": 130, "huang_rhys_factor": 2.3, "classical_barrier_to_nonradiative_capture_eV": 5.16, "emission_peak_if_radiative_eV": 2.49, "emission_width_at_300_K_eV": 0.47}}}, "DD-RSH-CAM": {"method": {"name": "DD-RSH-CAM supercell at one k-point, with the atoms relaxed from where r²SCAN+rVV10 left them after a search in PBEsol, and corrected for its size, with r²SCAN+rVV10's changes of energy in a larger supercell of 200 atoms", "program": "Our DFT code, after the semilocal runs in VASP 6.6.1, with our own scripts for the search, the relaxations and the size correction", "known_error": "As it's run here, against 9 measured levels of interstitials (all in Si or Ge), this method was 0.23 eV off on average, or 20% of the gap (54% at worst), and mostly too high, where guessing mid-gap is 26% off. Any that it didn't find in the gap (2) count as at its edge. That missed our pass mark, since it lacked over a fifth of the levels. It gave no value for 1 more. As it's run here, against 31 measured levels of 4d and 5d metals on a site (21 in Si or Ge), this method was 0.17 eV off on average, or 13% of the gap (32% at worst), and mostly too high, where guessing mid-gap is 25% off. Any that it didn't find in the gap (6) count as at its edge. That passed our mark. It gave no value for 2 more. The tests of the method as it's run here weren't blind: the calculation, and our rules for which values count, were refined after results on those cases had been seen, though nothing was fitted to them."}, "values": {"host_band_gap_eV": 6.73, "stable_charges": [3, 2, 1, 0, -1], "transition_levels": [{"charges": "+3/+2", "above_valence_band_eV": 0.74, "below_conduction_band_eV": 5.99}, {"charges": "+2/+1", "above_valence_band_eV": 1.94, "below_conduction_band_eV": 4.79}, {"charges": "+1/0", "above_valence_band_eV": 3.54, "below_conduction_band_eV": 3.19}, {"charges": "0/-1", "above_valence_band_eV": 6.61, "below_conduction_band_eV": 0.12}], "capture_of_a_carrier": {"charge_before": 0, "captures": "hole", "zero_phonon_line_eV": 3.54, "relaxation_energy_eV": 0.31, "mean_phonon_energy_meV": 135, "huang_rhys_factor": 2.3, "classical_barrier_to_nonradiative_capture_eV": 8.49, "emission_peak_if_radiative_eV": 3.23, "emission_width_at_300_K_eV": 0.48}}}}, "formation_energy_from_the_elements_in_mid_gap": {"about": "The guest comes from its element at 0 K, and any atom that it replaces returns to its own, so no compound limits their chemical potentials. The Fermi level is in the middle of HSE06's gap, and each method has its own lowest charge there. The elements have r²SCAN's structures and magnetic orders in each method, but for weak moments and moves worth under 0.05 eV, and any change that r²SCAN found in a larger supercell is added in each. Unless it's noted otherwise, the r²SCAN and rev-vdW-DF2 values are VASP's, shifted by our DFT code's difference from it on single points in r²SCAN. The HSE06 value comes from the same code and supercells as its levels, with no dispersion forces. The rev-vdW-DF2 value comes from single points in VASP on r²SCAN's structures and spins, at each charge within 0.5 eV of the lowest in r²SCAN. HSE06's and rev-vdW-DF2's formation energies haven't been checked against measurements. The charge in mid-gap is 0 in r²SCAN+rVV10, +1 in HSE06, 0 in rev-vdW-DF2. HSE06's value rests on elemental W, and a hybrid is poorly suited to a metal with partly filled d bands.", "r²SCAN+rVV10": {"program": "VASP, shifted towards our DFT code", "charge": 0, "energy_eV": 6.5}, "HSE06": {"program": "our DFT code", "charge": 1, "energy_eV": 6.47, "by_charge_with_fermi_level_at_valence_band_top_eV": {"+3": 2.51, "+2": 2.53, "+1": 3.71, "0": 6.5}}, "rev-vdW-DF2": {"program": "VASP, shifted towards our DFT code", "charge": 0, "energy_eV": 6.18}, "agreement": {"on_the_sign": "they agree", "spread_eV": 0.32, "spread_as_percent_of_the_mean_size": 5}}, "explaining_quantities": {"about": "These are for the first supercell, and the charges that came out stable, except those whose energy is only an estimate. Each functional relaxes from the last one's structure, and stops once it's predicted to gain under 8 meV more (16 in r²SCAN, after its first step), so distances may be a few hundredths of an Å off its own minimum, or still the last one's. One k-point can split bonds that should be equal, by as much as 6% for a soft centre in a narrow gap, and so a splitting of that size doesn't show a real distortion. A guest's move off its site may be false too. Orbitals are Kohn–Sham ones at the supercell's one k-point, which misses the band edges, and count from that functional's own valence-band top with no correction for the cell's charge, so they aren't transition levels. The nearest atoms needn't all be bonded.", "host_band_edges_on_r²SCAN+rVV10's_structure_with_the_mean_potentials_aligned": {"r²SCAN+rVV10": {"valence_band_top_eV": 0.0, "conduction_band_bottom_eV": 4.76}, "HSE06": {"valence_band_top_eV": -0.55, "conduction_band_bottom_eV": 4.96}}, "host_static_permittivity_in_r²SCAN_principal_values": [3.2, 6.3, 6.3], "r²SCAN+rVV10": {"moments_and_shares": "within VASP's atomic spheres", "by_charge": {"+3": {"nearest_atoms_Å": {"N": [2.26, 2.26, 2.27, 2.27, 2.27, 2.27], "B": [2.45, 2.45, 2.45, 2.45, 2.45, 2.45]}, "largest_move_of_a_host_atom_Å": 0.31, "the_cell's_moment_μB": 3, "moment_on_the_guest_μB": 2.46, "highest_filled_orbital": {"eV": -0.27, "percent_on_the_guest": 0}, "lowest_empty_orbital": {"eV": 1.33, "percent_on_the_guest": 76}}, "+2": {"nearest_atoms_Å": {"N": [2.26, 2.27, 2.27, 2.27, 2.28, 2.28], "B": [2.34, 2.34, 2.4, 2.41, 2.41, 2.42]}, "largest_move_of_a_host_atom_Å": 0.27, "the_cell's_moment_μB": 2, "moment_on_the_guest_μB": 1.64, "highest_filled_orbital": {"eV": 1.0, "percent_on_the_guest": 72}, "lowest_empty_orbital": {"eV": 1.9, "percent_on_the_guest": 73}}, "+1": {"nearest_atoms_Å": {"N": [2.29, 2.29, 2.29, 2.3, 2.3, 2.31], "B": [2.32, 2.33, 2.33, 2.33, 2.34, 2.35]}, "largest_move_of_a_host_atom_Å": 0.17, "the_cell's_moment_μB": 1, "moment_on_the_guest_μB": 0.91, "highest_filled_orbital": {"eV": 1.49, "percent_on_the_guest": 69}, "lowest_empty_orbital": {"eV": 2.51, "percent_on_the_guest": 89}}, "0": {"nearest_atoms_Å": {"B": [2.31, 2.32, 2.32, 2.32, 2.32, 2.33], "N": [2.32, 2.33, 2.33, 2.33, 2.33, 2.33]}, "largest_move_of_a_host_atom_Å": 0.2, "the_cell's_moment_μB": 0, "highest_filled_orbital": {"eV": 2.48, "percent_on_the_guest": 88}, "lowest_empty_orbital": {"eV": 5.05, "percent_on_the_guest": 10}}}}, "HSE06": {"moments_and_shares": "Hirshfeld's and Voronoi's, in our DFT code", "by_charge": {"+3": {"nearest_atoms_Å": {"N": [2.23, 2.23, 2.24, 2.24, 2.24, 2.24], "B": [2.41, 2.42, 2.42, 2.42, 2.42, 2.42]}, "largest_move_of_a_host_atom_Å": 0.27, "the_cell's_moment_μB": 3, "moment_on_the_guest_μB": 2.26, "highest_filled_orbital": {"eV": -0.25, "percent_on_the_guest": 0}, "lowest_empty_orbital": {"eV": 2.21, "percent_on_the_guest": 52}}, "+2": {"nearest_atoms_Å": {"N": [2.23, 2.24, 2.25, 2.25, 2.25, 2.26], "B": [2.31, 2.32, 2.38, 2.39, 2.39, 2.4]}, "largest_move_of_a_host_atom_Å": 0.24, "the_cell's_moment_μB": 2, "moment_on_the_guest_μB": 1.49, "highest_filled_orbital": {"eV": 1.1, "percent_on_the_guest": 50}, "lowest_empty_orbital": {"eV": 2.81, "percent_on_the_guest": 46}}, "+1": {"nearest_atoms_Å": {"N": [2.25, 2.25, 2.25, 2.25, 2.26, 2.26], "B": [2.3, 2.3, 2.3, 2.3, 2.3, 2.31]}, "largest_move_of_a_host_atom_Å": 0.13, "the_cell's_moment_μB": 1, "moment_on_the_guest_μB": 0.79, "highest_filled_orbital": {"eV": 1.62, "percent_on_the_guest": 46}, "lowest_empty_orbital": {"eV": 3.65, "percent_on_the_guest": 57}}, "0": {"nearest_atoms_Å": {"B": [2.28, 2.29, 2.29, 2.29, 2.29, 2.3], "N": [2.28, 2.29, 2.29, 2.29, 2.3, 2.29]}, "largest_move_of_a_host_atom_Å": 0.15, "the_cell's_moment_μB": 0, "highest_filled_orbital": {"eV": 2.67, "percent_on_the_guest": 61}, "lowest_empty_orbital": {"eV": 5.83, "percent_on_the_guest": 3}}}}, "DD-RSH-CAM": {"moments_and_shares": "Hirshfeld's and Voronoi's, in our DFT code", "by_charge": {"+3": {"nearest_atoms_Å": {"N": [2.24, 2.24, 2.24, 2.24, 2.24, 2.24], "B": [2.42, 2.42, 2.42, 2.42, 2.43, 2.43]}, "largest_move_of_a_host_atom_Å": 0.28, "the_cell's_moment_μB": 3, "moment_on_the_guest_μB": 2.33, "highest_filled_orbital": {"eV": -0.25, "percent_on_the_guest": 0}, "lowest_empty_orbital": {"eV": 3.51, "percent_on_the_guest": 51}}, "+2": {"nearest_atoms_Å": {"N": [2.25, 2.26, 2.27, 2.27, 2.27, 2.27], "B": [2.33, 2.33, 2.39, 2.4, 2.4, 2.41]}, "largest_move_of_a_host_atom_Å": 0.25, "the_cell's_moment_μB": 2, "moment_on_the_guest_μB": 1.55, "highest_filled_orbital": {"eV": 1.21, "percent_on_the_guest": 52}, "lowest_empty_orbital": {"eV": 4.12, "percent_on_the_guest": 45}}, "+1": {"nearest_atoms_Å": {"N": [2.26, 2.26, 2.26, 2.26, 2.26, 2.26], "B": [2.31, 2.31, 2.31, 2.31, 2.31, 2.31]}, "largest_move_of_a_host_atom_Å": 0.14, "the_cell's_moment_μB": 1, "moment_on_the_guest_μB": 0.81, "highest_filled_orbital": {"eV": 1.8, "percent_on_the_guest": 48}, "lowest_empty_orbital": {"eV": 4.95, "percent_on_the_guest": 54}}, "0": {"nearest_atoms_Å": {"N": [2.28, 2.29, 2.29, 2.29, 2.29, 2.29], "B": [2.28, 2.29, 2.29, 2.29, 2.29, 2.29]}, "largest_move_of_a_host_atom_Å": 0.15, "the_cell's_moment_μB": 0, "highest_filled_orbital": {"eV": 2.8, "percent_on_the_guest": 61}, "lowest_empty_orbital": {"eV": 7.07, "percent_on_the_guest": 3}}, "-1": {"nearest_atoms_Å": {"B": [2.22, 2.28, 2.28, 2.3, 2.3, 2.32], "N": [2.29, 2.29, 2.3, 2.31, 2.32, 2.7]}, "largest_move_of_a_host_atom_Å": 0.47, "the_cell's_moment_μB": 1, "moment_on_the_guest_μB": 0.43, "highest_filled_orbital": {"eV": 4.46, "percent_on_the_guest": 33}, "lowest_empty_orbital": {"eV": 6.83, "percent_on_the_guest": 11}}}}}, "structure": {"host": {"relaxed_in": "r²SCAN+rVV10", "relaxed_by": "our DFT code", "cell": {"a": 2.501, "c": 6.529}, "sites": [["B", "2c", "1/3", "2/3", 0.25], ["N", "2d", "1/3", "2/3", 0.75]], "starting_structure": "a measured one from the Crystallography Open Database"}, "defect_in_r²SCAN+rVV10": {"supercell_vectors_Å": [[3.751, -6.497, 6.529], [-7.502, 0.0, 6.529], [-5.001, -8.662, 0.0]], "the_16_nearest_atoms_from_the_guest_by_charge_Å": {"+3": [["N", -0.01, 1.42, -1.76], ["N", 1.23, -0.71, -1.76], ["N", -1.24, 0.71, 1.76], ["N", -1.24, -0.71, -1.76], ["N", 0.0, -1.43, 1.76], ["N", 1.23, 0.71, 1.77], ["B", 1.3, 0.75, -1.93], ["B", -1.3, -0.75, 1.93], ["B", -1.31, 0.75, -1.92], ["B", -0.01, -1.51, -1.93], ["B", 0.0, 1.5, 1.94], ["B", 1.31, -0.76, 1.93], ["B", 2.52, -1.46, -1.67], ["B", -2.53, 1.46, 1.67], ["B", -0.01, 2.92, -1.68], ["B", 0.0, -2.93, 1.68]], "+2": [["N", -1.24, -0.71, -1.75], ["N", 1.24, 0.71, 1.76], ["N", -0.01, 1.44, -1.76], ["N", 0.01, -1.43, 1.77], ["N", 1.24, -0.72, -1.77], ["N", -1.23, 0.72, 1.78], ["B", 1.3, 0.75, -1.79], ["B", -1.29, -0.75, 1.8], ["B", 0.01, -1.49, -1.88], ["B", 0.0, 1.5, 1.89], ["B", -1.29, 0.76, -1.89], ["B", 1.3, -0.75, 1.9], ["B", 0.0, -2.91, 1.68], ["B", -2.53, -1.45, -1.67], ["B", -2.52, 1.46, 1.68], ["B", 0.0, 2.92, -1.67]], "+1": [["N", 1.23, -0.71, -1.79], ["N", 1.24, 0.73, 1.79], ["N", -0.01, -1.44, 1.79], ["N", -1.26, -0.71, -1.79], ["N", -1.26, 0.73, 1.79], ["N", -0.01, 1.45, -1.79], ["B", 1.28, -0.74, 1.79], ["B", 1.28, 0.76, -1.8], ["B", -0.01, -1.48, -1.8], ["B", -1.3, -0.74, 1.79], ["B", -0.01, 1.49, 1.79], ["B", -1.31, 0.76, -1.8], ["B", 2.51, -1.45, -1.68], ["B", -0.01, -2.91, 1.68], ["B", 2.51, 1.46, 1.68], ["B", -2.53, -1.44, -1.69]], "0": [["B", 0.0, -1.47, -1.79], ["B", 1.28, -0.73, 1.78], ["B", -1.28, -0.73, 1.79], ["B", 1.28, 0.75, -1.78], ["B", -1.28, 0.75, -1.78], ["N", 1.25, -0.71, -1.83], ["B", 0.0, 1.49, 1.79], ["N", 0.0, -1.43, 1.83], ["N", -1.25, -0.71, -1.83], ["N", 1.25, 0.73, 1.83], ["N", -1.25, 0.73, 1.83], ["N", 0.0, 1.45, -1.83], ["B", 0.0, -2.89, 1.68], ["B", 2.51, -1.44, -1.68], ["B", -2.51, -1.44, -1.69], ["B", -2.51, 1.46, 1.68]]}}}, "notes": {"on all the methods": ["Charges from +4 to −2 were calculated, in a supercell of 96 atoms whose images lie 9.9 Å apart. There, at one mean-value k-point, away from Γ, VASP relaxed 69 defect structures with PBEsol, and then, with r²SCAN+rVV10, the best at each charge that the defect held. A relaxation stops, often at its first step in the second functional, once it is predicted to gain under 4 meV more in the first or 8 meV in the second (16 after its first step), and that gain is counted. One that runs out of steps may have up to 50 meV left. The size correction (after Kumagai and Oba) uses a static permittivity of 3.2 to 6.3 by axis. Of the structures in PBEsol, 44 began from random places, at charges of +3, +2, +1, 0 and −1. Where PBEsol left other forms near the best there, the lowest few were relaxed in r²SCAN+rVV10 too. Last, three in PBEsol began from the best structure of a nearby charge. That stage, with its finds carried to nearby charges, lowered the first supercell's own state by 0.06 eV at −1.", "Only its likeliest places and some random ones were calculated, so a lower one may have been missed.", "A guest that takes a host atom's site, and leaves that atom between the others, can count as this defect too, but the search often misses such forms. The values aren't compared with those of the two as separate defects, which may cost less.", "Only the nearest neighbours are listed, so longer bonds may be left out.", "Every value leaves out spin–orbit coupling, which in r²SCAN+rVV10 hardly changes the host's gap. It is strong in the 5d shell of W, so any level or spin that involves that shell is less sure.", "The host was relaxed with its symmetry kept. On a coarser k-mesh that both codes took, VASP's gap with the supercell's PAW files differs from our DFT code's in HSE06 by −0.008 eV (−0.1%), and in DD-RSH-CAM by −0.008 eV (−0.1%).", "DD-RSH-CAM's share of exact exchange comes from the electronic permittivity in r²SCAN, and wasn't made self-consistent. Fitted to the screening in the random-phase approximation on r²SCAN's bands, its inverse range is 1.42 Å⁻¹.", "The search can still miss a lower structure. In 91 settled defects of a random sample, twelve further random starting structures at each charge that they held lowered the least energy at some Fermi level by over 0.1 eV in 11, in r²SCAN's first supercell. The median of those falls was 0.4 eV (17% of the gap), and the largest 1.9 eV. Counting unstable charges too, 27 of 424 states fell by over 0.1 eV. This record's values include no such further random structures.", "At a charge of −1, the stage with random starts replaced the search's earlier state, for a gain of under 0.5 eV. That earlier state didn't go on to any larger supercell or hybrid, where it could be the lower. ", "To scale any error here, 0.1 eV is 1.8% of this crystal's gap in HSE06. The tests and other runs of ours that the methods' notes cite mostly used earlier builds of the programs."], "on r²SCAN+rVV10": ["Aligned by the mean electrostatic potential, HSE06's valence-band top lies 0.55 eV below r²SCAN+rVV10's, and its conduction-band bottom 0.21 eV above r²SCAN+rVV10's, whose gap is 4.76 eV with the supercell's settings. Unless it is said below, a deep level stays put while those edges move, so its depth changes by that edge's shift.", "With r²SCAN+rVV10, VASP also relaxed the states that are stable or nearly so in a larger supercell, of 200 atoms whose images lie 12.5 Å apart, and corrected them likewise. That changed their energies by −0.03 eV at +3, −0.01 eV at +2, −0.05 eV at +1, −0.07 eV at 0 and −0.04 eV at −1. The results include those changes, while the structures and the relaxation that follows a capture are the first cell's. Any other charge takes the change of the nearest one that was repeated. Counting from the valence-band top, the first cell alone gave (+3/+2) at 0.04 eV; (+2/+1) at 1.25 eV; (+1/0) at 2.73 eV; (0/−1) at 5.51 eV.", "No negative state was found to be stable in the gap (though the crossing (0/−1) lies only 0.02 eV inside the conduction band).", "At a charge of +3, with three unpaired electrons and 89% of the atoms' spin on one W, it has 6 N at 2.27 Å and 6 B at 2.45 Å. At a charge of +2, with two unpaired electrons and 90% of the atoms' spin on one W, it has 6 N at 2.27 Å and 6 B at 2.34 to 2.42 Å. At a charge of +1, with one unpaired electron and 89% of the atoms' spin on one W, it has 6 N at 2.30 Å and 6 B at 2.33 Å. At a charge of 0, it has 6 B at 2.32 Å and 6 N at 2.33 Å.", "At a charge of +1 the defect can capture an electron from the conduction-band bottom, which frees 2.80 eV. Of that relaxation, 0.13 eV is the correction for the cell's size, mostly for the ions' polarisation beyond it. The motion and its forces are only those within the cell. That makes the band 0.44 eV wide at half its height in the cold, and 0.44 eV at 300 K. The two states' parabolas cross 6.0 eV up, which is the classical barrier to capture without light. Any error in HSE06's gap passes into these energies. Stiff modes rule the phonons' mean energy, so the Huang–Rhys factor is a lower bound. This isn't the light of a transition within W's own d or f shells, which wasn't calculated. In our tests of an earlier version of this method in GaN, emission peaks were 0.15 to 0.9 eV too low, or 4 to 26% of its gap.", "Each layer's mean position in its plane was held, since in a supercell one defect can make whole layers slide, as it couldn't in a large crystal. Where W has a partly filled d or f shell, its levels are less sure, since r²SCAN misplaces such a shell. That near the valence-band top, and at so high a charge, (+3/+2) may not lie in the gap at all, given the error of the correction for the cell's size.", "No formation energy is given at a charge of +4, where the spin that lay lowest in PBEsol had some of its charge in a band, so that the one that was kept may be an excited state.", "The size correction reaches 4.1 eV in the first supercell, so the energy at a charge of +3 and +2 is less sure. The level (+3/+2) lies inside r²SCAN's own valence band, and would leave the gap if it moved with that edge to HSE06's. HSE06 often makes so wide a gap too narrow, by a few tenths of an eV or, in the widest, by over 2 eV, so levels may lie further from one edge or both than is given, and one just inside the true gap may be missed. The edges' error also passes into the formation energies of charged states, and of those with a shallow or localised carrier.", "The chemical potentials rest on energies at 0 K in r²SCAN+rVV10, by our DFT code, of the elements, the host and any competing phases, each relaxed within its symmetry and searched for lower magnetic states in small cells. Those phases were picked from lists of known and predicted crystals by earlier calculations and learned potentials' estimates, so one may have been missed. Unmeasured cells that seem to be only the host with a little of the guest weren't counted."], "on HSE06": ["Our DFT code then relaxed the perfect cell and eight of the defect's structures in HSE06, on the same lattice but without dispersion forces. The perfect cell's atoms hardly moved. The valence-band top is the perfect cell's highest level, moved by HSE06's step from its k-point to the true top, and the gap of 5.5 eV is HSE06's by our DFT code.", "At each structure's end our DFT code searched for a lower electronic state, with the net spin free. The atoms were held in that search, so it can miss a state that is lower only once they have moved. For the states that count it found none more than 0.03 eV lower.", "With r²SCAN+rVV10, VASP also relaxed the states that are stable or nearly so in a larger supercell, of 200 atoms whose images lie 12.5 Å apart, and corrected them likewise. That changed their energies by −0.03 eV at +3, −0.01 eV at +2, −0.05 eV at +1, −0.07 eV at 0 and −0.04 eV at −1. HSE06 wasn't run in that cell, and its energies at those charges are given the same changes. Any other charge takes the change of the nearest one that was repeated.", "As the Fermi level rises through the gap, the defect's charge goes from +3 to +2, then +1, then 0. (+3/+2) lies 0.01 eV above the valence-band top and 5.50 eV below the conduction-band bottom. (+2/+1) lies 1.19 eV above the valence-band top and 4.33 eV below the conduction-band bottom. (+1/0) lies 2.79 eV above the valence-band top and 2.73 eV below the conduction-band bottom. No negative state was found to be stable in the gap (though the crossing (0/−1) lies only 0.20 eV inside the conduction band).", "Counting from the valence-band top, the study from r²SCAN+rVV10's energies, in the same gap, has (+3/+2) at 0.06 eV; (+2/+1) at 1.22 eV; (+1/0) at 2.72 eV.", "At a charge of +3, with three unpaired electrons and 75% of the atoms' spin on one W, it has 6 N at 2.24 Å and 6 B at 2.42 Å. At a charge of +2, with two unpaired electrons and 74% of the atoms' spin on one W, it has 6 N at 2.25 Å and 6 B at 2.31 to 2.40 Å. At a charge of +1, with one unpaired electron and 79% of the atoms' spin on one W, it has 6 N at 2.25 Å and 6 B at 2.30 Å. At a charge of 0, it has 6 B at 2.29 Å and 6 N at 2.29 Å.", "The defect's own relaxation in HSE06 gained 0.02 eV at +4, 0.04 eV at +3, 0.02 eV at +2, 0.05 eV at +1, 0.06 eV at 0, 0.05 eV at −1 and 0.06 eV at −2.", "At a charge of 0 the defect can capture a hole from the valence-band top, which frees 2.79 eV. The atoms then move, by 0.6 amu^½ Å in mass-weighted distance, and give 0.30 eV to phonons, so the emission peaks at 2.49 eV. Of that relaxation, 0.13 eV is the correction for the cell's size, mostly for the ions' polarisation beyond it. The motion and its forces are only those within the cell. By the forces that set off that motion, the phonons' mean energy is 130 meV, and so the Huang–Rhys factor is 2.3. That makes the band 0.47 eV wide at half its height in the cold, and 0.47 eV at 300 K. The two states' parabolas cross 5.2 eV up, which is the classical barrier to capture without light. Any error in HSE06's gap passes into these energies. Stiff modes rule the phonons' mean energy, so the Huang–Rhys factor is a lower bound. This isn't the light of a transition within W's own d or f shells, which wasn't calculated. This hybrid's light, as it's calculated here, wasn't checked against measurement.", "Each layer's mean position in its plane was held, since in a supercell one defect can make whole layers slide, as it couldn't in a large crystal. Where W has a partly filled d or f shell, its levels are less sure, since its starting structures and spins come from semilocal functionals, and a hybrid too can misplace such a shell. That near the valence-band top, and at so high a charge, (+3/+2) may not lie in the gap at all, given the error of the correction for the cell's size.", "HSE06 often makes so wide a gap too narrow, by a few tenths of an eV or, in the widest, by over 2 eV, so levels may lie further from one edge or both than is given, and one just inside the true gap may be missed."], "on DD-RSH-CAM": ["Our DFT code then relaxed the perfect cell and eight of the defect's structures in DD-RSH-CAM, on the same lattice but without dispersion forces. The perfect cell's atoms hardly moved. The valence-band top is the perfect cell's highest level, moved by DD-RSH-CAM's step from its k-point to the true top, and the gap of 6.7 eV is DD-RSH-CAM's by our DFT code. DD-RSH-CAM's share of exact exchange falls from 100% at short range to 26% at long range, which is the inverse of the crystal's electronic permittivity, and is half way between at 0.3 Å.", "At each structure's end our DFT code searched for a lower electronic state, with the net spin free. The atoms were held in that search, so it can miss a state that is lower only once they have moved. For the states that count it found none more than 0.03 eV lower.", "With r²SCAN+rVV10, VASP also relaxed the states that are stable or nearly so in a larger supercell, of 200 atoms whose images lie 12.5 Å apart, and corrected them likewise. That changed their energies by −0.03 eV at +3, −0.01 eV at +2, −0.05 eV at +1, −0.07 eV at 0 and −0.04 eV at −1. DD-RSH-CAM wasn't run in that cell, and its energies at those charges are given the same changes. Any other charge takes the change of the nearest one that was repeated.", "As the Fermi level rises through the gap, the defect's charge goes from +3 to +2, then +1, then 0, then −1. (+3/+2) lies 0.74 eV above the valence-band top and 5.99 eV below the conduction-band bottom. (+2/+1) lies 1.94 eV above the valence-band top and 4.79 eV below the conduction-band bottom. (+1/0) lies 3.54 eV above the valence-band top and 3.19 eV below the conduction-band bottom. (0/−1) lies 6.61 eV above the valence-band top and 0.12 eV below the conduction-band bottom.", "Counting from the valence-band top, the study from r²SCAN+rVV10's energies, in HSE06's gap of 5.5 eV, has (+3/+2) at 0.06 eV; (+2/+1) at 1.22 eV; (+1/0) at 2.72 eV. That puts (+3/+2) 5.45 eV, (+2/+1) 4.30 eV and (+1/0) 2.80 eV below HSE06's conduction-band bottom.", "At a charge of +3, with three unpaired electrons and 78% of the atoms' spin on one W, it has 6 N at 2.24 Å and 6 B at 2.42 Å. At a charge of +2, with two unpaired electrons and 77% of the atoms' spin on one W, it has 6 N at 2.25 to 2.27 Å and 6 B at 2.33 to 2.41 Å. At a charge of +1, with one unpaired electron and 82% of the atoms' spin on one W, it has 6 N at 2.26 Å and 6 B at 2.31 Å. At a charge of 0, it has 6 B at 2.29 Å and 6 N at 2.29 Å. At a charge of −1, with one unpaired electron and 42% of the atoms' spin on one W, it has 6 B at 2.22 to 2.32 Å and 6 N at 2.29 to 2.70 Å.", "The defect's own relaxation in DD-RSH-CAM gained 0.05 eV at +4, 0.05 eV at +3, 0.03 eV at +2, 0.06 eV at +1, 0.08 eV at 0, 0.08 eV at −1 and 0.10 eV at −2.", "At a charge of 0 the defect can capture a hole from the valence-band top, which frees 3.54 eV. The atoms then move, by 0.5 amu^½ Å in mass-weighted distance, and give 0.31 eV to phonons, so the emission peaks at 3.23 eV. Of that relaxation, 0.13 eV is the correction for the cell's size, mostly for the ions' polarisation beyond it. The motion and its forces are only those within the cell. By the forces that set off that motion, the phonons' mean energy is 135 meV, and so the Huang–Rhys factor is 2.3. That makes the band 0.48 eV wide at half its height in the cold, and 0.48 eV at 300 K. The two states' parabolas cross 8.5 eV up, which is the classical barrier to capture without light. Any error in DD-RSH-CAM's gap passes into these energies. Stiff modes rule the phonons' mean energy, so the Huang–Rhys factor is a lower bound. This isn't the light of a transition within W's own d or f shells, which wasn't calculated. This hybrid's light, as it's calculated here, wasn't checked against measurement.", "Each layer's mean position in its plane was held, since in a supercell one defect can make whole layers slide, as it couldn't in a large crystal. Where W has a partly filled d or f shell, its levels are less sure, since its starting structures and spins come from semilocal functionals, and a hybrid too can misplace such a shell."]}, "run_times": ["HSE06 single point, with a search for lower states, in our DFT code (96 atoms): 127 s on 8 vCPUs (AMD EPYC).", "HSE06 relaxation, with a search for lower states, in our DFT code (96 atoms): 59 s on 8 vCPUs (AMD EPYC).", "HSE06 band edges of the host in our DFT code (4 atoms): 4 s on 16 vCPUs (AMD EPYC).", "HSE06 relaxation, with a search for lower states, in our DFT code, 8 runs (97 atoms): 15 to 27 s each on one H200.", "DD-RSH-CAM single point, with a search for lower states, in our DFT code (96 atoms): 214 s on 8 vCPUs (AMD EPYC).", "DD-RSH-CAM relaxation, with a search for lower states, in our DFT code (96 atoms): 92 s on 8 vCPUs (AMD EPYC).", "DD-RSH-CAM band edges of the host in our DFT code (4 atoms): 5 s on 16 vCPUs (AMD EPYC).", "DD-RSH-CAM relaxation, with a search for lower states, in our DFT code, 8 runs (97 atoms): 28 to 84 s each on one H200.", "HSE06 single point, with a search for lower states, in our DFT code (97 atoms): 15 s on one H200.", "DD-RSH-CAM single point, with a search for lower states, in our DFT code (97 atoms): 23 s on one H200.", "HSE06 single point of a reference in our DFT code (1 atoms): 24 s on 8 vCPUs (AMD EPYC).", "r²SCAN+rVV10 single point, with a search for lower states, in our DFT code, 5 runs (96 to 97 atoms): 43 to 57 s each on 8 vCPUs (AMD EPYC).", "r²SCAN+rVV10 single point of a reference in our DFT code (1 atoms): 12 s on 8 vCPUs (Intel Xeon).", "G₀W₀ of the host in our DFT code (4 atoms): 4 s on 32 vCPUs (AMD EPYC).", "G₀W₀ of a doped supercell in our DFT code (97 atoms): 34 s on 16 vCPUs (AMD EPYC)."]}